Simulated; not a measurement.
{"formula": "NiThI", "space_group": "C2/m", "property": "orbital make-up of the electronic states", "method": {"name": "r²SCAN+rVV10, with Löwdin's projections of the states", "program": "our DFT code", "known_error": "In our tests on 61 crystals, our DFT code and VASP agreed within 0.05 eV on a centre and 1 point on a share nine times in ten, but another choice of orbitals often changes a share by 10 to 60% of itself, and typically moves a centre by 0.1 eV, or by 0.3 for an early metal's d and 0.7 for a metal's p."}, "notes": ["Our DFT code projects the states on free atoms' orbitals, made orthogonal by Löwdin's method, and our own script averages over energy, so counts and shares are approximate.", "A shell's centre is the mean energy of the middle 80% of its filled states, over all its element's atoms, and its marks are the means around their 10% and 90% points. Its count includes its share of the bonds, so a formally empty shell has one too.", "Energies are from the Fermi level, and states are counted down to −12 eV, or −17 for Th 6d and I 5p. A shell may have gaps between its marks, so its centre is a mean and needn't be a level. Weight in a distant band can pull a mark far out, and the centre too.", "Densities of states are of both spins, and are converged to about 5%, except beside narrow peaks and in dips. Those at the Fermi level are averaged over about 0.1 eV, so beside a steep edge they take in its tail.", "The rest of the states lies in shells that aren't named, such as most elements' outer s, or in no orbital, as between the atoms. Most metals' empty p shells aren't projected on, so their neighbours' counts and shares take in part of that weight.", "The d shell of Th is wide enough to take in part of the neighbours' states, so its weight in the filled states and at the Fermi level can be too high.", "The f shell of Th is empty in the free atom, so its count is mixed in from other states, and its weight in the filled states and at the Fermi level depends much on the projection.", "These states are calculated without spin–orbit coupling, which would split I 5p, Th 5f and Th 6d."], "structure": {"cell": {"a": 7.087, "b": 4.172, "c": 11.719, "beta": 98.51}, "sites": [["Ni", "4i", 0.1662, 0, 0.4973], ["Th", "4i", 0.4201, 0, 0.3492], ["I", "4i", 0.293, 0, 0.8515]], "relaxed_in": "r²SCAN+rVV10", "starting_structure": "a calculated one from the Alexandria database"}, "values": {"filled_shells": {"Ni 3d": {"electrons_per_atom": 8.8, "centre_eV": -2.25, "lower_mark_eV": -3.3, "upper_mark_eV": -0.9}, "Th 6d": {"electrons_per_atom": 2.8, "centre_eV": -2.79, "lower_mark_eV": -5.5, "upper_mark_eV": -0.4}, "Th 5f": {"electrons_per_atom": 0.5, "centre_eV": -2.23, "lower_mark_eV": -3.8, "upper_mark_eV": -0.4}, "I 5p": {"electrons_per_atom": 5.2, "centre_eV": -3.89, "lower_mark_eV": -5.1, "upper_mark_eV": -2.5}}, "states_at_the_fermi_level_per_eV_per_atom": 0.42, "mean_states_per_eV_per_atom_in_ranges_from_the_fermi_level": {"−1.5 to 0 eV": 0.74, "−0.3 to 0 eV": 0.52, "0 to 0.3 eV": 0.51, "0 to 1.5 eV": 0.74}, "shares_at_the_fermi_level_percent": {"Th 6d": 46, "Ni 3d": 31, "Th 5f": 11, "I 5p": 3, "the rest": 9}, "states_at_the_fermi_level_per_eV_per_atom_of_its_element": {"Ni 3d": 0.39, "Th 6d": 0.59, "Th 5f": 0.13, "I 5p": 0.035}}, "ground_state": {"method": "r²SCAN+rVV10", "program": "our DFT code", "energy_above_hull_meV_per_atom": 7, "magnetic_order": "none"}, "notes_on_the_results": {"notes": ["Within 1.5 eV of the Fermi level the density of states, per eV and atom and averaged over about 0.1 eV, is highest (1.79) at −1.45 eV. Within 1.5 eV of the Fermi level it is lowest (0.12) at −1.05 eV.", "The remaining notes are on the crystal's structure and ground state.", "The crystal lies 7 meV per atom above another structure of this formula, one from our own calculations in space group C2/m too but with its atoms arranged differently."]}, "run_times": {"this_property": ["Our DFT code, r²SCAN+rVV10 single point with density of states (6 atoms, 300 k-points, 1,944-point k-mesh for the density of states): 68 s on 16 vCPUs (Intel Xeon)."]}}